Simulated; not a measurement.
{"formula": "U2O2Cl4F", "space_group": "Cmmm", "property": "refractive index and optical absorption", "method": {"name": "r²SCAN+U by independent particles, moved to HSE06's gap, without excitons, local fields, phonons or spin–orbit coupling", "program": "dft"}, "notes": ["The remaining notes are on the crystal's structure and ground state.", "The ground state's moments on uranium are the spins alone, without the orbital moments that spin–orbit coupling brings. The real moments on uranium, and their order, may be quite different, or they may vanish.", "In our tests on UO₂, CeO₂ and CeF₃, the gap in r²SCAN+U was about 1 to 3 eV too narrow (against the measured gaps in Chen and Kaltsoyannis, J. Phys. Chem. C 126, 11426, 2022; Lukens et al., Chemical Science, 2023; and Itoh et al., Journal of Luminescence, 2009).", "r²SCAN+U can choose the wrong magnetic order, or give one to a crystal that really has none."], "caution": "Some of these results are doubtful; see the notes after them.", "values": {"refractive_index_at_589_nm": null, "onset_of_direct_absorption_at_1_per_μm_eV": null}, "structure": {"cell": {"a": 8.4, "b": 12.581, "c": 4.12}, "sites": [["U", "4i", 0, 0.184, 0], ["O", "4j", 0, 0.1826, 0.5], ["Cl", "8p", 0.1871, 0.3691, 0], ["F", "2a", 0, 0, 0]], "relaxed_in": "r²SCAN+U (U = 1 eV on uranium)", "starting_structure": "a calculated one, made by putting other elements into a structure from the Materials Project or the Crystallography Open Database and relaxing it with the learned potential PET-OMat"}, "ground_state": {"method": "r²SCAN+U", "program": "dft", "energy_above_hull_meV_per_atom": 35, "magnetic_order": "antiferromagnetic"}, "notes_on_the_results": {"notes": ["The unshifted direct gap is under 0.15 eV. The dipoles grow as one over that gap, and a shift doesn't shrink them, so the absorption near the edge can be far too high. So none of the figures in these notes is given as a value.", "Optical spectrum by independent particles, in the DFT code with r²SCAN+U, without excitons, local fields, phonons or spin–orbit coupling. Every transition is moved up by 1.22 eV, which makes the least direct gap 1.33 eV, as in HSE06. That is also its band gap, to within 0.02 eV.", "The transition across r²SCAN+U's least direct gap is weak: its Kane energy 2|p|²/m is 0.06 eV, as a mean over polarisations (0.09 along a, 0.09 along b and 0.00 along c). No transition at that point up to 3.0 eV higher has a mean Kane energy of 1 eV. But absorption is strong just above that gap, from transitions at other k-points, so this one doesn't describe the edge, which is given no Kane energy.", "Averaged over polarisations, absorption reaches 1 per μm (10⁴ cm⁻¹) at 1.33 eV, which is 0.01 eV above the band gap of 1.32 eV, and 10 per μm at 1.33 eV. At 589 nm (2.10 eV) there is none.", "Some polarisation reaches 1 per μm at 1.33 eV, and each has done so by 2.91 eV. But they don't all reach it at once until 3.26 eV, so no spread is given. By axis, it is first reached at 1.33 eV along a, 1.33 eV along b and 2.90 eV along c.", "Up to 8 eV, the mean ε₂, smoothed by 0.1 eV, has a peak of 2.5 at 5.2 eV.", "With the ions held, the mean permittivity is 6.81 in the static limit, for a long-wave index of 2.61 and a birefringence of 1.650. At 589 nm the mean refractive index is 1.04 (0.00 along a, 0.81 along b and 1.95 along c), with a birefringence of 1.948. That photon's energy lies above the direct gap, so the index there is the real part of a complex one, and can change fast with the wavelength. The mean index rises by 1.5566 from 656 to 486 nm, for an Abbe number of 0.0, which doesn't count, since the crystal absorbs at or near those wavelengths.", "Sunlight (AM1.5G) offers 35.5 mA/cm² above the band gap of 1.32 eV, of which a film 500 nm thick on a mirror, with no reflection at its front, absorbs 23.5. With only the radiative loss of a perfect absorber with that gap, the film's efficiency would be 21.9%.", "The shift exceeds the gap that it corrects, so the strength of the absorption near the edge is uncertain. In a magnet one shift for all transitions is crude, and those within an ion's own shell, which colour many such crystals, are missing. Its magnetic order, with its orbitals, has less symmetry than the given structure, and so adds to any difference between polarisations. Domains, or warmth, would average that part out. With uranium, spin–orbit coupling could lower the edge by anything from almost nothing to about 1.2 eV, and no value from this spectrum is corrected for that. If p, d or f levels of uranium form a band edge, spin–orbit coupling mixes them, which can brighten a weak or forbidden transition, though not one that parity forbids, and can shrink the spread between polarisations. r²SCAN+U misplaces the f levels of uranium, so the transitions from or to them are unreliable.", "The order of its spins splits polarisations that the given structure makes alike, so the spread of the onsets is unsure, and the birefringence may owe something to that order.", "The remaining notes are on the crystal's structure and ground state.", "An order of the f orbitals shifts atoms by up to 0.04 Å, which is averaged out in the structure that is given."], "on_the_method": {"known_error": "Our tests don't cover a spectrum that fails its checks."}}, "run_times": {"this_property": ["HSE06 single point with band energies, 2 runs (18 atoms, 24 k-points, bands at 6 k-points, spin-polarised): 14 to 24 min each on 16 vCPUs (Intel Xeon).", "PBEsol+U single point, 2 runs (18 atoms, 6 k-points, spin-polarised): 9 s to 1.8 min each on 4 vCPUs (AMD EPYC).", "PBEsol+U search for the lowest filling of the orbitals (18 atoms, 6 k-points, spin-polarised, light settings): 3.9 min on 4 vCPUs (Intel Xeon 6975P-C).", "r²SCAN+U single point with independent-particle optics, 2 runs (18 atoms, 216 k-points, spin-polarised): 49 s (1 k-point for the optics, 71 empty bands) and 2.0 h (128 empty bands, k·p interpolation between the k-points) on 16 vCPUs.", "Together these used 43 vCPU-hours."]}}